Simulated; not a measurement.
{"formula": "AuZn", "space_group": "Pm-3m", "property": "a calculation that gave no result", "of": {"calculation": "a search for hops corrected by DFT", "settings": {"ion": "Au", "by": "interstitial", "directions": 1}}, "method": {"name": "a search for hops corrected by DFT, for the crystal as relaxed in r²SCAN", "program": "UPET 0.3.1, and the DFT code"}, "notes": ["The remaining notes are on the crystal's structure and ground state.", "A real form can lie above another if it is made at high pressure or temperature. DFT can also misrank two forms, as r²SCAN puts rutile above anatase, and hcp Co above bcc."], "structure": {"cell": {"a": 3.148}, "sites": [["Au", "1a", 0, 0, 0], ["Zn", "1b", 0.5, 0.5, 0.5]], "relaxed_in": "r²SCAN", "starting_structure": "a measured one from the Crystallography Open Database"}, "ground_state": {"method": "r²SCAN", "program": "dft", "energy_above_hull_meV_per_atom": 10, "magnetic_order": "none"}, "notes_on_the_results": {"notes": ["No barrier is given for interstitial Au, since one candidate hop's saddle wasn't reached or wasn't sought, and the learned potential's rough energy halfway along it, 0.28 eV in this supercell, leaves open that this hop gives a lower path, once 0.29 eV is allowed for that energy's error. The search ran in the learned potential PET-MAD, in a supercell of 54 atoms that repeats every 9.4 Å, with the crystal's lattice held. The interstitial is neutral, since the crystal is a metal. As the potential relaxes it in this supercell, without DFT, the interstitial is a pair of Au atoms 4.54 Å apart that share one Au site (2 atoms of Zn have moved up to 1.6 Å). Energies are counted from the interstitial's lowest form, and the potential's values, in the same supercell, are in brackets. Those values, all of the potential's other figures below and the lengths of the hops come from structures that the potential relaxed and DFT didn't. The hops calculated in r²SCAN are one in which 4 atoms move together, by 1.88, 1.88, 1.45 and 1.45 Å, with its saddle at 0.16 eV (0.24); one in which the interstitial only turns in place, 3 atoms moving by 1.45, 1.45 and 1.06 Å, at 0.16 eV (0.30). The potential's own energies, on structures that it relaxed and DFT didn't, give 0.30 eV in this supercell. Taken as they stand, DFT's give a path in the bc plane at 0.16 eV. That figure is at best an upper limit, and doesn't count as a value. The potential's own figures are also in doubt, since the top of a hop that may decide the barrier changes from 0.38 to 0.00 eV between supercells of 54 and 216 atoms. Within one search, any second potential only recalculates the energies, with no atom moved, and its figures aren't given here.", "The remaining notes are on the crystal's structure and ground state.", "The crystal lies 10 meV per atom above another structure of this formula, one built by analogy with a form of AuBe, in space group P2_13."]}, "run_times": {"this_calculation": ["The learned potential PET-MAD, relaxations and nudged elastic bands for an interstitial's hops, then single points of the smaller cell in PET-OMat (55 atoms, at least 22 paths, minima and saddles relaxed again with 217 atoms): 83 min on 16 vCPUs (AMD EPYC).", "The learned potential PET-MAD, finite-difference Hessian to precondition DFT's steps, 3 runs (55 atoms): 62 to 68 s each on 4 vCPUs (AMD EPYC), summing to 3.2 min.", "r²SCAN single point, 6 runs (55 atoms, 54 k-points): 93 s to 1.9 min each on 16 vCPUs (AMD EPYC), summing to 10 min.", "Together these used 25 vCPU-hours."]}}